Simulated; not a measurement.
{"formula": "Tl3Ba2NpS6", "space_group": "C2/m", "property": "band gap", "method": {"name": "HSE06, without phonons or spin–orbit coupling", "program": "dft", "known_error": "We have no test on such magnets, and in our tests on four magnetic dioxides of actinides HSE06 missed the measured gap by 0.3 eV on average."}, "notes": ["Whether the gap is direct is judged in the zone of the magnetic cell, which is twice as large as the crystal's primitive cell and folds its bands.", "Spin–orbit coupling, which is left out, splits a partly filled f shell, and may change this gap markedly.", "The remaining notes are on the crystal's structure and ground state.", "A partly filled 5f shell has several states in r²SCAN, and a calculation can end in one that is up to 0.1 eV per atom above the lowest, with another gap and another ranking of the magnetic orders.", "The ground state's moments on neptunium are the spins alone, without the orbital moments that spin–orbit coupling brings. The real moments on neptunium, and their order, may be quite different, or they may vanish.", "r²SCAN puts the filled 5f levels of neptunium too high and the empty ones too low, so the real gap may be much wider than r²SCAN's.", "r²SCAN+rVV10 can choose the wrong magnetic order, or give one to a crystal that really has none."], "structure": {"cell": {"a": 7.666, "b": 13.083, "c": 7.503, "beta": 109.15}, "sites": [["Tl", "2a", 0, 0, 0], ["Tl", "4g", 0, 0.3376, 0], ["Ba", "4h", 0, 0.1654, 0.5], ["Np", "2d", 0, 0.5, 0.5], ["S", "4i", 0.2858, 0, 0.7272], ["S", "8j", 0.2117, 0.3602, 0.7073]], "relaxed_in": "r²SCAN+rVV10", "starting_structure": "a calculated one from the Alexandria database"}, "values": {"band_gap_eV": 1.44, "gap_type": "indirect", "least_direct_gap_eV": 1.52, "band_gap_with_spin_orbit_eV": null}, "ground_state": {"method": "r²SCAN+rVV10", "program": "dft", "energy_above_hull_meV_per_atom": 54, "band_gap_eV": 0.73, "band_gap_with_spin_orbit_eV": 0.66, "magnetic_order": "antiferromagnetic"}, "notes_on_the_results": {"notes": ["HSE06 with spin–orbit coupling isn't set up here for magnets. The change that the coupling makes in r²SCAN+rVV10 would leave a gap of 1.37 eV, but what it does to this partly filled shell there needn't hold in HSE06."]}, "run_times": {"this_property": ["HSE06 single point with band energies, 2 runs (24 atoms, 12 k-points, bands at 7 k-points, spin-polarised): 19 to 31 min each on 32 vCPUs (AMD EPYC).", "PBEsol+U single point, 2 runs (24 atoms, 4 k-points, spin-polarised): 21 s to 3.3 min each on 4 vCPUs (AMD EPYC).", "PBEsol+U search for the lowest filling of the orbitals (24 atoms, 4 k-points, spin-polarised, light settings): 3.0 min on 4 vCPUs (AMD EPYC).", "HSE06 single point with band energies, with its SCF unconverged (24 atoms, 12 k-points, bands at 7 k-points, spin-polarised): 1.9 min on 32 vCPUs (AMD EPYC).", "Together these used 28 vCPU-hours."]}}